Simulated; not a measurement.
{"material": "amorphous SiO₂/largely crystalline HfO₂ with an oxide layer of 75% Li and 25% Ba", "family": "dipole layers between amorphous silica and largely crystalline hafnia", "design": {"dopant": "Li", "codopant": "Ba", "share": 25}, "added_cations_1e14_per_cm2": {"Ba": 1.81, "Li": 5.44}, "method": "Learned potentials made this structure. NEP89 quenched the two films, and PET-MAD relaxed them, and then, with every mass set to 25 u, melted the middle of the stack at 5000 K, held it at 3200 K for 4.5 ps, cooled it to 1400 K in 9 ps and then to 100 K, and relaxed it. r²SCAN at 500 eV (PAW, Γ point, dipole correction) then relaxed it for up to 12 steps, towards 0.12 eV/Å. Atoms tagged 0 stayed where the potentials put them, and those tagged 2 moved as one body. The undoped stacks' and crystalline oxides' values were calculated beforehand in the DFT code, with the same PAW files. A threshold shift is the vacuum step of a blank, which is the same stack with a layer of HfO₂, less this stack's.", "check_against_measurements": "This method missed its check: for six elements, differences between mean shifts were 0.32 V off, where 0.25 was allowed and predicting no change gives 0.44. That supports a large change's direction, and not its size. The other quantities are unchecked. No measured shift was compared for Ba. No measured shift was compared for Li.", "limits": "There is no silicon channel, gate metal or fixed charge, and the layer was put at the interface by hand. The potentials have no explicit long-range electrostatics. PET-MAD's energies favour large dipoles more than r²SCAN's do, so it probably exaggerates differences between layers. The slab's free faces can set its gap. The melt's height is fixed by an assumed volume for each oxide, which the added thickness mostly repeats.", "note": "This is one small glass. Its step scatters from glass to glass by 0.6 to 1.2 V, depending on the layer, so only the mean of many is a prediction. A state's shares are as the DFT code divides it among the atoms, and another division would give other shares.", "zero_of_the_shifts": "The blank only adds HfO₂ to HfO₂, which should shift nothing, yet its vacuum step lies 0.26 ± 0.05 V from that of the stack with no layer, for an unknown cause. So the zero of these shifts is unsure by about that much, and those from the blank were mostly more negative than the measured ones.", "threshold_shift_of_all_cells_V": {"mean": -1.077, "standard_error": 0.077, "cells": 126, "mean_from_the_stack_with_no_layer": -0.805}, "r2SCAN": {"vacuum_step_hafnia_less_silica_eV": 0.314, "slab_gap_eV": 3.655, "highest_filled_state_shares": {"O": 0.96, "Si": 0.0, "Hf": 0.04, "Ba": 0.0, "Li": 0.0}, "lowest_empty_state_shares": {"O": 0.6, "Si": 0.38, "Hf": 0.0, "Ba": 0.0, "Li": 0.02}, "threshold_shift_V": -1.28, "largest_force_left_eV_per_angstrom": 0.091, "dopants": {"Ba": {"effective_coordination_number": 5.61, "oxygen_bond_angstrom": 2.699, "share_of_its_oxygens_on_Si": 0.58, "share_of_its_oxygens_on_Hf": 0.67}, "Li": {"effective_coordination_number": 3.01, "oxygen_bond_angstrom": 1.903, "share_of_its_oxygens_on_Si": 0.63, "share_of_its_oxygens_on_Hf": 0.58}}, "Si_O_Si_bridges": 40, "oxygens_on_one_Si": 16, "O_O_bonds": 0}, "HSE06_on_that_structure": {"vacuum_step_hafnia_less_silica_eV": 0.246, "slab_gap_eV": 4.614}, "structure_from_the_learned_potentials": {"cell_angstrom": [10.5, 10.5, 28.0], "elements": "O Si Si Si O O O Si O O O O O O O Si O O Si Si O O Si O O Si O O Si O Si O Si O Si O O O Si O O O O O Si Si O O O Si O O O O Si O O Si O O O O O Si O Si O Si Si Si O O O O Hf O O O Hf Hf O Hf O Hf Hf O O Hf O O O O Hf O O O O Hf Hf O O O Hf O O Hf O O O O Hf O Hf Hf O O Hf Hf Hf O O O O O O O O O Hf O O Hf Hf Hf Hf O O O O Hf O O O O O O O Ba Li Li Li Li Ba O Li O Li", "tags": "0001010110010101001110110111000101111000000100001001010101111010110001011212121111122222121211121222222211212221121212112122121111212212112221111111111111111", "positions_angstrom": [[7.743, 0.365, 5.619], [9.655, 6.299, 8.238], [7.18, 1.645, 6.494], [7.278, 6.664, 12.937], [1.966, 5.513, 5.821], [2.564, 3.993, 9.704], [10.245, 7.582, 7.453], [2.746, 9.625, 10.364], [4.245, 9.784, 10.751], [6.762, 8.245, 5.425], [7.498, 1.3, 8.072], [7.282, 10.103, 10.182], [8.402, 5.485, 7.588], [1.996, 7.653, 13.815], [0.429, 5.288, 8.16], [8.264, 0.71, 11.014], [3.124, 0.401, 6.846], [3.268, 7.054, 7.584], [1.191, 0.227, 14.64], [1.458, 3.903, 10.884], [4.066, 5.42, 12.248], [9.973, 4.476, 5.868], [4.087, 5.04, 17.283], [2.526, 5.258, 16.918], [5.882, 6.712, 7.412], [9.892, 6.366, 11.317], [6.136, 4.421, 10.932], [6.17, 6.987, 11.76], [1.796, 0.036, 7.716], [5.55, 1.588, 6.295], [4.544, 6.226, 8.17], [8.06, 0.573, 12.582], [3.195, 3.532, 8.262], [9.385, 6.651, 9.798], [3.319, 4.298, 13.172], [4.368, 3.271, 13.9], [6.711, 5.568, 13.982], [1.057, 1.199, 8.61], [6.973, 10.341, 8.621], [4.412, 6.795, 5.286], [4.245, 4.676, 7.788], [9.366, 8.758, 5.434], [4.045, 2.17, 8.371], [2.339, 3.412, 12.184], [7.913, 9.271, 6.014], [8.308, 4.665, 6.19], [7.144, 5.593, 5.387], [2.264, 9.379, 8.761], [0.403, 2.699, 10.657], [2.872, 6.86, 6.006], [5.365, 10.351, 8.263], [4.659, 6.386, 9.772], [7.734, 9.245, 7.663], [2.015, 8.484, 11.267], [6.051, 6.814, 5.8], [9.783, 0.335, 10.479], [7.751, 3.126, 6.164], [5.254, 5.715, 11.143], [7.871, 2.194, 10.59], [10.356, 1.044, 15.136], [0.78, 9.832, 13.34], [1.903, 3.441, 7.25], [8.567, 5.928, 12.196], [0.908, 4.65, 6.727], [0.548, 5.204, 11.263], [1.201, 8.404, 12.652], [0.64, 10.018, 6.745], [0.274, 8.526, 6.253], [4.538, 0.976, 7.413], [0.618, 1.166, 10.161], [1.712, 7.989, 5.616], [1.937, 0.536, 10.898], [9.591, 9.717, 17.4], [2.25, 5.683, 20.893], [8.0, 5.872, 18.816], [10.224, 2.188, 20.687], [7.112, 3.982, 18.81], [2.251, 9.184, 20.896], [2.585, 2.298, 18.55], [3.609, 7.852, 18.934], [7.401, 7.908, 13.963], [0.59, 4.591, 17.105], [1.541, 9.885, 16.024], [3.717, 9.182, 22.293], [6.381, 0.439, 21.192], [7.497, 2.19, 20.894], [4.969, 5.688, 20.709], [6.381, 7.437, 21.192], [4.46, 6.205, 18.307], [5.012, 0.436, 22.666], [7.347, 5.742, 16.809], [7.827, 3.939, 22.71], [0.473, 8.1, 17.502], [1.502, 3.892, 19.0], [1.32, 2.617, 16.867], [7.494, 9.189, 20.897], [2.662, 7.97, 17.028], [3.717, 2.182, 22.294], [8.974, 2.187, 22.274], [10.266, 7.438, 22.641], [7.826, 0.44, 22.709], [10.222, 5.687, 20.686], [3.716, 5.682, 22.291], [4.969, 9.188, 20.71], [1.547, 7.572, 19.103], [10.486, 1.025, 17.253], [2.569, 7.432, 22.71], [9.471, 4.688, 18.144], [2.569, 3.932, 22.709], [5.012, 7.434, 22.667], [1.137, 0.433, 21.174], [4.479, 7.988, 15.247], [2.747, 6.68, 15.341], [1.137, 3.932, 21.172], [1.286, 0.753, 18.848], [2.568, 0.432, 22.714], [6.317, 7.072, 15.616], [8.974, 5.686, 22.274], [4.544, 2.127, 15.647], [4.246, 3.447, 17.52], [10.267, 3.934, 22.642], [6.473, 2.887, 15.69], [10.264, 0.437, 22.642], [5.012, 3.936, 22.668], [4.5, 9.317, 18.067], [4.97, 2.189, 20.711], [8.782, 1.93, 17.491], [6.951, 0.28, 19.06], [3.753, 9.687, 16.33], [0.56, 6.581, 16.254], [2.252, 2.181, 20.896], [7.761, 9.105, 18.478], [1.136, 7.434, 21.172], [8.973, 9.187, 22.274], [8.014, 3.694, 16.826], [7.496, 5.688, 20.895], [2.381, 4.95, 14.285], [9.27, 7.457, 18.43], [7.827, 7.437, 22.708], [6.381, 3.938, 21.192], [10.222, 9.187, 20.687], [4.724, 5.537, 15.843], [9.713, 3.898, 15.692], [3.51, 1.119, 17.08], [2.408, 1.238, 14.321], [5.122, 0.33, 15.234], [10.346, 7.642, 12.176], [7.812, 3.319, 12.764], [5.656, 4.395, 14.74], [6.703, 3.192, 9.699], [5.764, 8.946, 11.082], [7.666, 2.008, 19.049], [7.794, 10.387, 14.911], [7.004, 8.616, 16.674], [0.788, 2.781, 14.932], [6.715, 7.47, 19.132], [2.796, 1.392, 12.454]]}, "structure_after_r2SCAN": {"cell_angstrom": [10.5, 10.5, 28.0], "elements": "O Si Si Si O O O Si O O O O O O O Si O O Si Si O O Si O O Si O O Si O Si O Si O Si O O O Si O O O O O Si Si O O O Si O O O O Si O O Si O O O O O Si O Si O Si Si Si O O O O Hf O O O Hf Hf O Hf O Hf Hf O O Hf O O O O Hf O O O O Hf Hf O O O Hf O O Hf O O O O Hf O Hf Hf O O Hf Hf Hf O O O O O O O O O Hf O O Hf Hf Hf Hf O O O O Hf O O O O O O O Ba Li Li Li Li Ba O Li O Li", "tags": "0001010110010101001110110111000101111000000100001001010101111010110001011212121111122222121211121222222211212221121212112122121111212212112221111111111111111", "positions_angstrom": [[7.743, 0.365, 5.619], [9.655, 6.299, 8.238], [7.18, 1.645, 6.494], [7.338, 6.545, 12.887], [1.966, 5.513, 5.821], [2.558, 3.97, 9.688], [10.245, 7.582, 7.453], [2.788, 9.562, 10.345], [4.29, 9.747, 10.716], [6.762, 8.245, 5.425], [7.498, 1.3, 8.072], [7.301, 10.075, 10.166], [8.402, 5.485, 7.588], [2.15, 7.481, 13.712], [0.429, 5.288, 8.16], [8.329, 0.63, 11.005], [3.124, 0.401, 6.846], [3.268, 7.054, 7.584], [1.34, 0.093, 14.508], [1.489, 3.813, 10.886], [4.132, 5.317, 12.185], [9.973, 4.476, 5.868], [4.206, 4.861, 17.225], [2.65, 5.088, 16.862], [5.882, 6.712, 7.412], [9.941, 6.278, 11.298], [6.221, 4.393, 10.833], [6.229, 6.923, 11.729], [1.796, 0.036, 7.716], [5.55, 1.588, 6.295], [4.544, 6.226, 8.17], [8.113, 0.469, 12.563], [3.195, 3.532, 8.262], [9.41, 6.625, 9.798], [3.43, 4.162, 13.1], [4.503, 3.125, 13.758], [6.754, 5.419, 13.881], [1.057, 1.199, 8.61], [6.973, 10.341, 8.621], [4.412, 6.795, 5.286], [4.245, 4.676, 7.788], [9.366, 8.758, 5.434], [4.045, 2.17, 8.371], [2.421, 3.295, 12.126], [7.913, 9.271, 6.014], [8.308, 4.665, 6.19], [7.144, 5.593, 5.387], [2.264, 9.379, 8.761], [0.433, 2.606, 10.697], [2.872, 6.86, 6.006], [5.365, 10.351, 8.263], [4.676, 6.376, 9.764], [7.734, 9.245, 7.663], [2.098, 8.351, 11.177], [6.051, 6.814, 5.8], [9.836, 0.219, 10.462], [7.751, 3.126, 6.164], [5.318, 5.658, 11.095], [8.002, 2.127, 10.583], [10.481, 0.866, 14.993], [0.938, 9.687, 13.228], [1.903, 3.441, 7.25], [8.625, 5.817, 12.152], [0.908, 4.65, 6.727], [0.583, 5.113, 11.236], [1.328, 8.245, 12.586], [0.64, 10.018, 6.745], [0.274, 8.526, 6.253], [4.538, 0.976, 7.413], [0.652, 1.086, 10.171], [1.712, 7.989, 5.616], [1.981, 0.46, 10.882], [9.735, 9.469, 17.28], [2.392, 5.349, 20.739], [8.17, 5.57, 18.696], [10.365, 1.854, 20.533], [7.281, 3.673, 18.647], [2.392, 8.85, 20.742], [2.74, 2.046, 18.422], [3.703, 7.718, 18.83], [7.514, 7.753, 13.935], [0.739, 4.346, 16.941], [1.693, 9.755, 15.881], [3.858, 8.848, 22.14], [6.522, 0.106, 21.038], [7.638, 1.857, 20.74], [5.11, 5.355, 20.556], [6.522, 7.104, 21.038], [4.566, 6.075, 18.213], [5.153, 0.102, 22.512], [7.487, 5.485, 16.688], [7.968, 3.606, 22.556], [0.587, 7.846, 17.383], [1.638, 3.608, 18.864], [1.456, 2.383, 16.721], [7.635, 8.855, 20.743], [2.76, 7.823, 16.915], [3.858, 1.848, 22.14], [9.115, 1.854, 22.12], [10.407, 7.104, 22.487], [7.967, 0.107, 22.555], [10.363, 5.353, 20.533], [3.857, 5.349, 22.138], [5.11, 8.854, 20.557], [1.662, 7.276, 18.96], [10.641, 0.776, 17.108], [2.71, 7.098, 22.556], [9.63, 4.396, 17.982], [2.71, 3.599, 22.556], [5.153, 7.1, 22.513], [1.278, 0.099, 21.021], [4.609, 7.794, 15.155], [2.868, 6.505, 15.268], [1.278, 3.599, 21.018], [1.453, 0.465, 18.683], [2.71, 0.098, 22.561], [6.437, 6.871, 15.572], [9.115, 5.353, 22.12], [4.655, 1.93, 15.493], [4.366, 3.265, 17.436], [10.408, 3.6, 22.489], [6.605, 2.679, 15.522], [10.406, 0.104, 22.488], [5.153, 3.602, 22.514], [4.617, 9.15, 17.935], [5.111, 1.856, 20.557], [8.909, 1.654, 17.301], [7.109, -0.019, 18.926], [3.878, 9.501, 16.196], [0.705, 6.365, 16.094], [2.393, 1.848, 20.742], [7.942, 8.811, 18.386], [1.277, 7.1, 21.018], [9.114, 8.853, 22.12], [8.163, 3.439, 16.683], [7.637, 5.354, 20.741], [2.492, 4.765, 14.237], [9.429, 7.157, 18.292], [7.968, 7.103, 22.555], [6.522, 3.604, 21.039], [10.363, 8.854, 20.533], [4.838, 5.352, 15.782], [9.841, 3.684, 15.506], [3.662, 0.932, 16.926], [2.546, 1.122, 14.194], [5.23, 0.148, 15.065], [10.436, 7.529, 12.154], [7.905, 3.205, 12.805], [5.76, 4.22, 14.691], [6.905, 3.183, 9.686], [5.787, 8.901, 11.183], [7.802, 1.709, 18.884], [7.893, 10.253, 14.919], [7.133, 8.404, 16.601], [0.849, 2.592, 14.783], [6.893, 7.16, 18.994], [2.979, 1.314, 12.365]]}, "run_times": ["melt and quench of 2 cells with the learned potential PET-MAD, 64 runs (157 atoms): 1,957 to 4,808 s each on 4 vCPUs (AMD EPYC, Intel Xeon).", "r²SCAN relaxation, 126 runs (157 atoms): 85 to 944 s each on 16 vCPUs (AMD EPYC, Intel Xeon).", "HSE06 single point, 4 runs (157 atoms): 383 to 562 s each on 16 vCPUs (AMD EPYC)."]}